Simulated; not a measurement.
{"formula": "SrAl3AmO7", "space_group": "Cmm2", "property": "magnetic ordering temperature, exchange couplings and magnons", "method": {"name": "r²SCAN fit to collinear orders' energies, with a classical Monte Carlo", "program": "The DFT code and UppASD 6.0.2", "known_error": "Our tests had too few crystals with such spins to give its error."}, "notes": ["The couplings are from the energies of collinear orders, with the relaxed crystal held. 13 runs were made, in cells of up to 48 atoms. The k-meshes have 27 to 54 points.", "The Curie–Weiss temperature is much rougher than an ordering temperature, and can have the wrong sign where couplings compete.", "With the same couplings, quantum spins S would have mean-field and Curie–Weiss temperatures (S + 1)/S times as large as these classical ones.", "The remaining notes are on the crystal's structure and ground state.", "Nearly all the compounds of Am from which the hull is built are copies of like elements' compounds, so a missing competing phase is likelier than usual.", "A partly filled 5f shell has several states in r²SCAN, and a calculation can end in one that is up to 0.1 eV per atom above the lowest, with another gap and another ranking of the magnetic orders. In our tests against measurement, r²SCAN bound trivalent americium too weakly, by about 0.8 eV for each Am atom, and tetravalent by 0.4. So it can make americium divalent where it really isn't.", "The ground state's moments on americium are the spins alone, without the orbital moments that spin–orbit coupling brings. In trivalent americium, the usual kind, the orbital moment cancels the spin, so americium may really have no moment.", "r²SCAN puts the filled 5f levels of americium too high and the empty ones too low, so the real gap may be much wider than r²SCAN's, as it was by 1.5 to 2 eV in our tests of three dioxides.", "The ground state's band edges weren't searched for again with spin–orbit coupling, so its gap with that may be too wide. The ground state's two gaps alone don't show whether spin–orbit coupling has inverted the bands.", "With spin–orbit coupling a gap in r²SCAN is usually too narrow, unless the bands are inverted, so it needn't be nearer the real one than the gap without.", "r²SCAN can choose the wrong magnetic order, or give one to a crystal that really has none."], "caution": "Some of these results are doubtful; see the notes after them.", "structure": {"cell": {"a": 11.062, "b": 11.134, "c": 5.19}, "sites": [["Sr", "4e", 0, 0.1615, 0], ["Al", "4c", 0.25, 0.25, 0.4942], ["Al", "4d", 0.1461, 0, 0.5298], ["Al", "4e", 0, 0.3584, 0.4528], ["Am", "4d", 0.3382, 0, 0.9782], ["O", "2a", 0, 0, 0.6494], ["O", "2b", 0, 0.5, 0.3052], ["O", "4d", 0.1548, 0, 0.1968], ["O", "4e", 0, 0.3697, 0.7879], ["O", "8f", 0.1254, 0.2903, 0.3054], ["O", "8f", 0.2164, 0.1233, 0.6871]], "relaxed_in": "r²SCAN", "starting_structure": "a guess, made by putting other elements into another crystal's structure, with its cell estimated from like compounds, by learned potentials and a fit to DFT's volumes"}, "values": {"neel_temperature_K": null}, "ground_state": {"method": "r²SCAN", "program": "dft", "energy_above_hull_meV_per_atom": 13, "magnetic_order": "antiferromagnetic"}, "notes_on_the_results": {"notes": ["Because of the f moments of Am, none of the figures below is given as a value.", "They are fitted to E = −Σ J e·e over pairs of unit vectors, so a positive J favours parallel spins. There are 5 couplings, out to 7.5 Å, which take in those of longer bonds. Of the couplings, 4 are too small to tell from none, and taken as none. The fit misses the energies by 0.06 meV per spin, where those energies span 3.0 meV per spin. So large a misfit could hide weak couplings that matter, so the results are rough. The spins are Am 6.0 μB, by the orders' net moments. Spin–orbit coupling is left out, and the functional describes the f moments of Am badly, so what follows may be far from the truth.", "The chief couplings in meV, each with the first atom's number of such neighbours and how their spins lie: Am–Am −2.98 (1 at 3.58 Å, opposed).", "All of one atom's couplings add up to: Am +2.98 meV. In such a sum each counts as positive where it favours this order. In the model, parallel spins lie 3.0 meV per spin above this order, with the structure held.", "In the model this order is stable against every small turn, so no spiral, canting or other order lies lower.", "In a classical Monte Carlo (UppASD) it is disordered even at a twenty-fifth of the 12 K of mean field, so no ordering temperature or magnons are given. Its couplings of over a twentieth of the strongest join the spins only into small groups. The Curie–Weiss temperature is −12 K for these classical spins."]}, "run_times": {"this_property": ["r²SCAN single point, 12 runs (spin-polarised): from 21 s (24 atoms, 54 k-points) to 3.6 min (48 atoms, 32 k-points) on 16 vCPUs, summing to 22 min.", "r²SCAN single point (24 atoms, 54 k-points, spin-polarised): 2.5 min on 4 vCPUs (Intel Xeon).", "UppASD, classical Heisenberg Monte Carlo temperature scan with the model's ground state and spin waves (4 spins and 2 couplings per cell, supercells of some thousands of spins): 6 s on 16 vCPUs (Intel Xeon).", "Together these used 5.9 vCPU-hours."]}}